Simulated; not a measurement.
{"formula": "ZnBr2", "space_group": "I4_1/acd", "property": "point defect", "of": {"defect": "Se on Br's site", "site": ["Br", "32g", 0.0082, -0.0015, 0.8755]}, "method": {"name": "r²SCAN+rVV10 supercell at one k-point, searched from several starting structures in PBEsol, corrected for its size, and set against HSE06's band edges", "program": "VASP 6.6.1, with our DFT code for the band edges and the permittivity, and pydefect 0.10.1 for the correction", "known_error": "Twenty-four acceptors' levels were 0.26 eV from measured ones on average, and mostly too deep; formation energies were 0.5 eV off for Schottky and Frenkel pairs, nearly all in halides, and a like calculation of neutral oxygen vacancies was 0.8 eV off."}, "notes": ["The remaining notes are on the crystal's structure and ground state.", "The gap of a halide in r²SCAN+rVV10 is typically 25 to 35% too narrow, by our tests."], "caution": "Some of these results are doubtful; see the notes after them.", "values": {"host_band_gap_eV": 4.51, "stable_charges": [1, 0, -1], "transition_levels": [{"charges": "+1/0", "above_valence_band_eV": 0.86, "below_conduction_band_eV": 3.65}, {"charges": "0/-1", "above_valence_band_eV": 2.37, "below_conduction_band_eV": 2.15}], "formation_energy_with_fermi_level_at_valence_band_top_eV": {"+1": 0.58, "0": 1.45, "-1": 3.81}, "formation_energy_with_fermi_level_in_mid_gap_eV": 1.45, "growth_for_these_energies": {"favours_the_defect": "most", "chemical_potentials_from_elements_at_0_K_eV": {"Se": -0.78, "Br": -1.08}, "in_equilibrium_with": ["Br₂ gas at 1000 K and 1 bar", "solid ZnSe from the Materials Project"]}, "unpaired_electrons": {"+1": 0, "0": 1, "-1": 0}, "capture_of_a_carrier": {"charge_before": -1, "captures": "hole", "zero_phonon_line_eV": 2.37, "relaxation_energy_eV": 0.43, "mean_phonon_energy_meV": 26, "huang_rhys_factor": 16.6, "classical_barrier_to_nonradiative_capture_eV": 2.19, "emission_peak_if_radiative_eV": 1.94, "emission_width_at_300_K_eV": 0.37}}, "structure": {"origin_choice": 2, "cell": {"a": 11.204, "c": 21.837}, "sites": [["Zn", "32g", 0.1159, 0.1244, 0.3128], ["Br", "16d", 0, 0.25, 0.0042], ["Br", "16e", 0.2429, 0, 0.25], ["Br", "32g", 0.0082, -0.0015, 0.8755]], "relaxed_in": "r²SCAN+rVV10", "starting_structure": "a measured one from the Crystallography Open Database"}, "ground_state": {"method": "r²SCAN+rVV10", "program": "our DFT code", "energy_above_hull_meV_per_atom": 0, "magnetic_order": "none"}, "notes_on_the_results": {"notes": ["Charges from +1 to −1 were calculated, in a supercell of 48 atoms whose images lie 11.2 Å apart. There, at one mean-value k-point, away from Γ, VASP relaxed twelve defect structures with PBEsol, and then, with r²SCAN+rVV10, the best at each charge that the defect held. A relaxation stops, often at its first step in the second functional, once it is predicted to gain under 4 meV more in the first or 8 meV in the second, and that gain is counted. One that runs out of steps may have up to 50 meV left. The size correction (after Kumagai and Oba) uses a static permittivity of 4.9 to 5.4 by axis. Of three sites it is on the one that is lowest at a charge of −1, by 0.00 and 0.01 eV in PBEsol. Its other charges were started only there, and on another site its levels may differ.", "Aligned by the mean electrostatic potential, HSE06's valence-band top lies 0.48 eV below r²SCAN+rVV10's, and its conduction-band bottom 0.30 eV above r²SCAN+rVV10's, whose gap is 3.73 eV with the supercell's settings. Unless it is said below, a deep level stays put while those edges move, so its depth changes by that edge's shift.", "At a charge of −1, it has 2 Zn at 2.29 Å, where Br had 2 Zn at 2.41 Å. At a charge of 0, with one unpaired electron and 81% of the atoms' spin on one Se, it has 2 Zn at 2.39 Å, where Br had 2 Zn at 2.41 Å. At a charge of +1, it has 1 Br at 2.41 Å and 2 Zn at 2.50 Å, where Br had 2 Zn at 2.41 Å, and lies 0.7 Å off the site, and one Br atom has moved 0.9 Å towards the defect's site.", "At a charge of −1 the defect can capture a hole from the valence-band top, which frees 2.37 eV. The atoms then move, by 4.5 amu^½ Å in mass-weighted distance, and give 0.43 eV to phonons, so the emission peaks at 1.94 eV. Of that relaxation, 0.16 eV is the correction for the cell's size, mostly for the ions' polarisation beyond it. The motion and its forces are only those within the cell. By the forces that set off that motion, the phonons' mean energy is 26 meV, and so the Huang–Rhys factor is 17. That makes the band 0.25 eV wide at half its height in the cold, and 0.37 eV at 300 K. The two states' parabolas cross 2.2 eV up, which is the classical barrier to capture without light. Any error in HSE06's gap passes into these energies. Stiff modes rule the phonons' mean energy, so the Huang–Rhys factor is a lower bound. The hole is taken from its band's edge, though by this method it first traps itself in this crystal, by 0.34 eV, which would lower the zero-phonon line by as much. In our tests in GaN, this method's emission peaks were 0.15 to 0.9 eV too low.", "At a charge of +1 at least one starting structure didn't settle, or rearranged the whole cell, and is left out.", "Br₂ is taken as no richer than at 1000 K and 1 bar, and all else is at 0 K. With the Fermi level less than 0.70 eV below the conduction-band bottom its energy is below zero, so it would form until it had pushed the Fermi level back.", "Only the nearest neighbours are listed, so longer bonds may be left out. HSE06 often makes so wide a gap too narrow, by a few tenths of an eV or, in the widest, by over 2 eV, so levels may lie further from one edge or both than is given, and one just inside the true gap may be missed. The edges' error also passes into the formation energies of charged states, and of those with a shallow or localised carrier.", "Another form of this crystal is 1 meV per atom lower, so this one may be unstable to a distortion that this supercell can't hold."]}, "run_times": {"this_property": ["Our DFT code, r²SCAN single point (48 atoms, 2×2×2 k-mesh): 24 s on 4 vCPUs (AMD EPYC).", "Our DFT code, r²SCAN single point (48 atoms, 32 k-points): 14 s on 16 vCPUs (AMD EPYC).", "Our DFT code, r²SCAN single point with band energies, 3 runs (48 atoms): from 7 s (2×2×2 k-mesh, bands at 3 k-points) to 24 s (2×2×2 k-mesh, bands at 20 k-points) on 16 vCPUs (AMD EPYC), summing to 40 s.", "Our DFT code, HSE06 single point (48 atoms, 9 k-points): 2.9 min on 32 vCPUs (Intel Xeon).", "Our DFT code, r²SCAN DFPT Γ-point phonons, permittivity and Born charges with their ground state (48 atoms, 2×2×2 k-mesh, further k-points of its own for the field's response): 82 s on 16 vCPUs (AMD EPYC).", "pydefect, finite-size charge corrections, 12 runs: 2 to 3 s each on 4 vCPUs, summing to 25 s.", "Its runs, timed or not, include those on the perfect crystal, and any on an element, but not those behind its hull of competing phases."]}}